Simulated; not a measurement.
{"formula": "K2IrH2F8", "space_group": "P2_1/c", "property": "relaxed structure and formation energy", "method": {"name": "r²SCAN", "program": "Our DFT code, and our DFT code for spin–orbit coupling, in r²SCAN's locally collinear form", "known_error": "On oxides and halides in our tests, it missed measured formation enthalpies by 0.07 eV per atom and volumes by 1% on average. Its competing phases and elements may have used any of our builds. Put on one zero, their energies agreed within 0.13 meV per atom in nine of ten, but about one magnetic run in fifty ended in another state."}, "notes": ["A learned potential took the relaxation's first steps, and DFT finished it. No distortion of lower symmetry was looked for, except any that an order of spins or orbitals brings, so the crystal may be unstable against one.", "The values with spin–orbit coupling rest on a further run, with no atom moved and the spins started along c. All the others leave it out. In our tests on six compounds, our DFT code and VASP differed by 0.01 eV per atom on average in the coupling's effect on the formation energy.", "The hull is built from a list of measured and predicted phases of these elements, in the same method. Most of those were relaxed by a learned potential and then loosely by DFT, which in a few left the potential's cell as it was.", "In our tests the cohesive energies of 22 transition metals missed by 0.4 eV per atom on average, and a compound carries its elements' errors in proportion.", "A label such as F1 counts that element's sites, in the structure's order.", "The formation energy is relative to bcc K, fcc Ir, H₂ molecules and F₂ molecules.", "Our list of phases has no other structure of this formula, so none was compared.", "The magnetic orders were compared without spin–orbit coupling, which is strong on Ir, and can change which is lowest.", "r²SCAN can choose the wrong magnetic order, or give one to a crystal that really has none."], "caution": "Some of these results are doubtful; see the notes after them.", "structure": {"cell": {"a": 5.325, "b": 8.054, "c": 8.59, "beta": 92.15}, "sites": [["K", "4e", 0.4241, 0.1852, 0.7081], ["Ir", "2a", 0, 0, 0], ["H", "4e", 0.1402, 0.6649, 0.0547], ["F", "4e", 0.0924, 0.2365, 0.9623], ["F", "4e", 0.1792, 0.005, 0.1989], ["F", "4e", 0.2991, 0.5679, 0.3997], ["F", "4e", 0.3035, 0.6116, 0.0628]], "relaxed_in": "r²SCAN", "before_relaxation": {"source": "a guess, made by putting other elements into another crystal's structure, and relaxing or resizing it with learned potentials", "space_group": "P2_1/c", "cell": {"a": 5.407, "b": 8.099, "c": 8.623, "beta": 92.45}, "sites": [["K", "4e", 0.4248, 0.1875, 0.7054], ["Ir", "2a", 0, 0, 0], ["H", "4e", 0.1507, 0.6703, 0.0535], ["F", "4e", 0.083, 0.2362, 0.9618], ["F", "4e", 0.1997, 0.0061, 0.1904], ["F", "4e", 0.2805, 0.5656, 0.3853], ["F", "4e", 0.3142, 0.6207, 0.0576]]}}, "values": {"formation_energy_eV_per_atom": -2.205, "energy_above_hull_meV_per_atom": 0, "cohesive_energy_eV_per_atom": 3.78, "band_gap_eV": 0.82, "gap_is_direct": true, "least_direct_gap_eV": 0.82, "density_g_per_cm3": 3.83, "volume_Å3_per_atom": 14.16, "magnetic_order": "ferromagnetic", "kind_of_order_is_decided_in_this_method": false, "net_moment_μB_per_formula_unit": 1.0, "formation_energy_with_spin_orbit_eV_per_atom": -2.223, "band_gap_with_spin_orbit_eV": 0.84, "dimensions_of_bonding": 3, "is_polar": false, "nearest_neighbours_Å": {"H–F": 0.97, "Ir–F": 1.92, "K–F": 2.66}, "neighbours": {"K": "9 F at 2.66 to 2.91 Å", "Ir": "6 F (2 at 1.92, 2 at 1.93 and 2 at 2.00 Å) [IrF₆ octahedron]", "H": "1 F at 0.97 Å, facing 1 F at 1.47 Å (F–H···F 173°)", "F1": "1 H at 1.47 Å (bonded to another atom), 1 Ir at 2.00 Å and 2 K at 2.77 and 2.89 Å", "F2 and F3": "1 Ir at 1.92 to 1.93 Å and 2 K at 2.66 to 2.81 Å", "F4": "1 H at 0.97 Å and 3 K (1 at 2.76, 1 at 2.85 and 1 at 2.91 Å)"}, "shortest_distances_of_other_pairs_Å": {"K–Ir": 3.75}, "lowest_mixture_of_other_formulas": [{"formula": "K2IrF6", "space_group": "P-3m1", "share_of_atoms": 0.404, "formation_energy_eV_per_atom": -2.426, "structure_is_from": "the Materials Project"}, {"formula": "KH4F5", "space_group": "I4_1/a", "share_of_atoms": 0.385, "formation_energy_eV_per_atom": -2.003, "structure_is_from": "the Materials Project"}, {"formula": "KIrF6", "space_group": "R-3", "share_of_atoms": 0.205, "formation_energy_eV_per_atom": -2.138, "structure_is_by_analogy": true}, {"formula": "Ir", "share_of_atoms": 0.006}], "energy_above_that_mixture_meV_per_atom": -17}, "notes_on_the_results": {"notes": ["The lowest orders that were compared lie within 1 meV per magnetic atom of each other, so in this method the crystal would order only below about 10 K, if at all, unless other pairs of spins couple more strongly.", "The magnetic order is undecided, since the lowest states are too close to rank with confidence.", "The band gap is direct, at Γ. Both edges of the gap belong to the minority spin.", "Without a U, the gap in r²SCAN of a compound with moments on an open d shell can be several times too narrow.", "Spin–orbit coupling takes its largest spin moment from 0.51 to 0.24 μB.", "The two runs' gaps are 0.87 eV with the coupling and 0.85 eV without it, and the gap that is given adds that change to the ground state's own. With the coupling, single spins ended up to 81° from their starting order and axis, so its changes include that.", "With spin–orbit coupling, Ir's spin density can point many ways within each atom, and r²SCAN has no unique form for that. The run with it takes the locally collinear form, which follows the spin's direction at each point. The gap and Ir's spin can depend strongly on that choice, and on the code. The projected form, which is our DFT code's default and takes only the spin along one axis, tends to give narrower gaps, and the multicollinear form wider ones. None is known to be the most accurate. We haven't tested this form's energies or densities of states against another code."]}, "run_times": {"relaxation_and_ground_state": ["The learned potential PET-MAD, first guess at the structure, which DFT may not use (26 atoms): 17 s on 4 vCPUs (AMD EPYC).", "Our DFT code, r²SCAN single point, 2 runs (26 atoms): 24 s (54 k-points, light settings) and 30 s (24 k-points, spin-polarised) on 4 vCPUs (Intel Xeon).", "Our DFT code, r²SCAN single point, 13 runs (spin-polarised): from 11 s (26 atoms, 48 k-points, light settings) to 90 s (52 atoms, 64 k-points) on 16 vCPUs (Intel Xeon), summing to 6.6 min.", "Our DFT code, r²SCAN relaxation (26 atoms, 54 k-points, spin-polarised, 6 steps): 47 s on 16 vCPUs (Intel Xeon).", "Our DFT code, r²SCAN single point with band energies, 2 runs (26 atoms, 128 k-points, spin-polarised): 61 s (bands at 124 k-points) and 71 s (bands at 5 k-points) on 16 vCPUs (Intel Xeon).", "Our DFT code, r²SCAN single point with band energies (26 atoms, 45 k-points, bands at 15 k-points, spin-polarised): 29 s on 16 vCPUs (Intel Xeon).", "Our DFT code, r²SCAN+SOC single point with band energies (26 atoms, 45 k-points, bands at 15 k-points, with a search for the band edges over many further k-points): 5.8 min on 16 vCPUs (Intel Xeon).", "Together these used 4.3 vCPU-hours."]}}